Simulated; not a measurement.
{"formula": "Co2Fe0.5Hf0.5Al", "space_group": "Fm-3m", "property": "random alloy", "of": {"alloy": "Co2Fe1-xHfxAl", "x": 0.5}, "method": {"name": "r²SCAN on a special quasirandom cell of 64 atoms, at 0 K and without the entropy of mixing", "program": "The DFT code, and icet 4.0 for the arrangement", "known_error": "We have no test on such alloys, and in our tests on eight alloys of two metals, the mixing energy missed the measured or fitted one by 17 meV per atom on average, and by 48 in Cu–Au."}, "notes": ["In our tests on metals, r²SCAN made strong magnets' moments 14% too large on average, and gave moments to many that have no magnetic order, which can also shift a mixing energy.", "The distances are means over each shared site's 8 nearest atoms.", "r²SCAN puts the magnetic metals Cr, Fe and Co too low in energy beside many of their compounds, so one that has been made can seem unstable, most of all where that element is among its competing phases. In our tests, the formation energies of CoSb, Co₂P, Zr₂Co, HfCo₂, FeGe, FeSi and Cr₃Si lay about 0.1 to 0.2 eV per atom above measured ones, but those of Pt's alloys with Cr or Fe (CrPt₃, FePt, FePt₃ and Fe₃Pt) lay about as far below."], "caution": "Some of these results are doubtful; see the notes after them.", "structure": {"cell": {"a": 5.842}, "sites": [["Co", "8c", 0.25, 0.25, 0.25], [{"Fe": 0.5, "Hf": 0.5}, "4a", 0, 0, 0], ["Al", "4b", 0.5, 0.5, 0.5]], "relaxed_in": "r²SCAN", "starting_structure": "one between the relaxed Co2FeAl and Co2HfAl, both begun in the structure of Co2FeAl, which is a calculated one from the Materials Project"}, "values": {"mixing_energy_meV_per_atom": 47.6, "interaction_parameter_eV_per_shared_site": 0.761, "formation_energy_eV_per_atom": -0.426, "net_spin_moment_μB_per_atom": 0.75, "mean_sizes_of_spin_moments_in_atomic_spheres_μB": {"Co": 1.05, "Fe": 2.98, "Hf": 0.18, "Al": 0.06}, "density_g_per_cm3": 8.73, "volume_Å3_per_atom": 12.46, "volume_above_vegards_law_percent": -0.1, "mean_nearest_neighbour_distances_Å": {"Co–Fe": 2.48, "Co–Hf": 2.58}}, "ground_state": {"method": "r²SCAN", "program": "dft", "energy_above_hull_meV_per_atom": 48}, "notes_on_the_results": {"notes": ["Those differ slightly, which adds to the error of any difference between the runs, and can by itself fail a check.", "The mixing energy takes the end members on their usual meshes, and would be 47.6 meV per atom with them on the cell's own k-points. In our tests on small cells of metals, the k-points left errors of up to 4 meV per atom in the mixing energy.", "The cell's spins were started in the ferromagnetic order that was found for Co2FeAl. Another cell, which was started in Co2HfAl's order, gave a mixing energy of 47.6 meV per atom, at x = 0.5. No other start was tried, so a lower state may exist, and a real alloy's spins may be disordered. The mixing energy is taken from each end member's own lowest state, which for Co2HfAl is antiferromagnetic.", "The structure is the supercell's average, in Co2FeAl's symmetry, and the atoms lie up to 0.13 Å from its sites. A learned potential took the relaxation's first steps, and DFT finished it.", "The formation energy is relative to ferromagnetic fcc Co (lower in r²SCAN than its usual form), ferromagnetic bcc Fe, hcp Hf and fcc Al."]}, "run_times": {"this_property": ["r²SCAN single point, 7 runs: from 4 s (4 atoms, 1,024 k-points, light settings) to 24 s (8 atoms, 512 k-points, spin-polarised, light settings) on 4 vCPUs (Intel Xeon), summing to 88 s.", "r²SCAN single point (16 atoms, 256 k-points, spin-polarised, light settings): 9 s on 16 vCPUs (Intel Xeon).", "r²SCAN relaxation (4 atoms, 9×9×9 k-mesh, spin-polarised, 7 steps): 15 s on 4 vCPUs (Intel Xeon).", "r²SCAN relaxation, 3 runs (spin-polarised): from 6 s (4 atoms, 17×17×17 k-mesh, 5 steps) to 11 s (8 atoms, 392 k-points, 7 steps) on 16 vCPUs (Intel Xeon), summing to 25 s.", "r²SCAN single point, 4 runs (spin-polarised, light settings): from 7 s (4 atoms, 1,024 k-points) to 5.5 min (8 atoms, 512 k-points) on 4 vCPUs, summing to 6.2 min.", "r²SCAN single point with band energies, 2 runs (4 atoms, 17×17×17 k-mesh, spin-polarised): 11 s (bands at 5 k-points) and 19 s (bands at 145 k-points) on 4 vCPUs (Intel Xeon).", "The learned potential PET-OMat, first guess at the structure, which DFT may not use (4 atoms): 10 s on 4 vCPUs (AMD EPYC).", "r²SCAN single point, 12 runs: from 5 s (4 atoms, 9×9×9 k-mesh, light settings) to 44 s (8 atoms, 1,000 k-points, spin-polarised) on 4 vCPUs (AMD EPYC), summing to 3.0 min.", "r²SCAN single point, 2 runs (64 atoms, 5×5×5 k-mesh, spin-polarised): 9.3 to 12 min each on 16 vCPUs (AMD EPYC).", "r²SCAN relaxation (4 atoms, 9×9×9 k-mesh, spin-polarised, 5 steps): 11 s on 4 vCPUs (AMD EPYC).", "r²SCAN relaxation, 4 runs (spin-polarised): from 5 s (4 atoms, 16×16×16 k-mesh, 2 steps) to 9.8 min (64 atoms, 4×4×4 k-mesh, 4 steps) on 16 vCPUs (AMD EPYC), summing to 20 min.", "r²SCAN single point with band energies (8 atoms, 768 k-points, bands at 207 k-points, spin-polarised): 13 s on 16 vCPUs (AMD EPYC).", "The learned potential PET-OMat, relaxations of the shaken end members, with the choice of their supercell, 2 runs (64 atoms): 16 to 17 s each on 4 vCPUs (AMD EPYC).", "icet and the learned potential PET-OMat, search for a special quasirandom structure, and its relaxation to start DFT from, 2 runs (64 atoms): 24 s each on 4 vCPUs (AMD EPYC).", "Together these used 12 vCPU-hours.", "Its runs, timed or not, include those on its pure end members."]}}